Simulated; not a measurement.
{"formula": "ZrNbFe4", "space_group": "F-43m", "property": "magnetic ground state among collinear orders", "method": {"name": "r²SCAN", "program": "our DFT code", "known_error": "On metals of V to Ni other than oxides and halides in our tests, it told rightly whether a magnet has a net moment or is an antiferromagnet in 82 of 96, made strong magnets' net moments 14% too large on average, and gave moments to 13 of 22 that have no magnetic order. Its competing phases and elements may have used any of our builds. Put on one zero, their energies agreed within 0.13 meV per atom in nine of ten, but about one magnetic run in fifty ended in another state."}, "notes": ["The moments are spins alone, and a site's is that within a sphere whose radius is about 0.4 of its atom's shortest bond.", "The polarisation is averaged over about 0.1 eV.", "Moments that are too large can reverse the polarisation's sign, as they do in iron.", "r²SCAN puts the magnetic metals Cr, Fe and Co too low in energy beside many of their compounds, so one that has been made can seem unstable, most of all where that element is among its competing phases.", "In our tests r²SCAN made most magnetic metals' net moments too large, a few by over half. A weak moment can be several times too large, and even a large one may not be real."], "caution": "Some of these results are doubtful; see the notes after them.", "values": {"magnetic_order": "ferrimagnetic", "kind_of_order_is_decided_in_this_method": true, "net_moment_μB_per_formula_unit": 7.59, "magnetisation_T": 1.03, "site_moments_μB": {"Zr": -0.51, "Nb": -0.82, "Fe": 2.5}, "spin_polarisation_at_fermi_level_percent": 24, "list_of_orders": [{"order": "parallel spins on Fe with Zr and Nb opposed", "energy_meV_per_magnetic_atom": 0}, {"order": "spins opposed in 1/4 of the Fe–Fe pairs at 2.47 Å and half at 4.29 Å", "energy_meV_per_magnetic_atom": 71}, {"order": "spins opposed in 1/3 of the Fe–Fe pairs at 2.47 Å and 2/3 at 4.29 Å", "energy_meV_per_magnetic_atom": 143}, {"order": "spins opposed in 2/3 of the Fe–Fe pairs at 2.47 Å and 1/3 at 4.29 Å", "energy_meV_per_magnetic_atom": 290}]}, "structure": {"cell": {"a": 6.999}, "sites": [["Zr", "4a", 0, 0, 0], ["Nb", "4c", 0.25, 0.25, 0.25], ["Fe", "16e", 0.6248, 0.6248, 0.6248]], "relaxed_in": "r²SCAN", "starting_structure": "a calculated one from the Materials Project"}, "ground_state": {"method": "r²SCAN", "program": "our DFT code", "energy_above_hull_meV_per_atom": 28}, "repeats": [{"of": "relaxation and ground state", "report": ["VASP relaxed ZrNbFe₄ again in r²SCAN, from our DFT code's structure but with its own starting spins, with VASP's own PAW files and energies of the elements. Our DFT code's values are in brackets.", "It has space group F-43m, with a = 6.994 Å (6.999 Å).", "Formation energy: −0.090 eV per atom (−0.087).", "Volume: 14.26 Å³ per atom (14.29).", "Gap: 0.00 eV (0.00).", "Net moment: 7.54 μB per formula unit (7.59).", "Largest site moment: 2.49 μB (2.50).", "Magnetism: ferrimagnetic, with a net moment of 7.54 μB per formula unit (μ₀M = 1.028 T). The moments within atomic spheres, whose radii are about 0.4 of each atom's shortest bond and so grow with it, are Zr −0.51, Nb −0.82, Fe 2.49 μB.", "This is the lowest state found from nine collinear starts. On the structure relaxed from parallel spins, rougher runs with fewer k-points give the states these energies in meV per Fe, by the share of Fe–Fe pairs that are opposed: parallel on Fe with Zr and Nb opposed, 0; 1/4 at 2.47 Å and half at 4.28 Å, +72; 1/3 at 2.47 Å and 2/3 at 4.28 Å, +143; 2/3 at 2.47 Å and 1/3 at 4.28 Å, +290. With each relaxed and with the full k-points, the best other state whose large spins aren't parallel lies 68 meV per Fe higher. The list leaves out further states, from +78 up."], "run_times": {"this_calculation": ["VASP, r²SCAN single point, 10 runs: from 2.4 min (6 atoms, 4×4×4 k-mesh, spin-polarised, light settings) to 39 min (12 atoms, 216 k-points, spin-polarised, light settings) on 4 vCPUs (AMD EPYC), summing to 2.3 h.", "VASP, r²SCAN single point, 4 runs (12 atoms, spin-polarised): from 12 min (256 k-points, light settings) to 1.8 h (256 k-points) on 16 vCPUs (AMD EPYC), summing to 2.5 h.", "The learned potential PET-OMat, finite-difference Hessian to precondition DFT's relaxation, 3 runs: from 9 s (12 atoms) to 10 s (6 atoms) on 4 vCPUs (AMD EPYC), summing to 28 s.", "VASP, r²SCAN relaxation (6 atoms, 6×6×6 k-mesh, spin-polarised, 2 steps): 10 min on 4 vCPUs (AMD EPYC).", "VASP, r²SCAN relaxation, 2 runs (spin-polarised): 23 min (6 atoms, 6×6×6 k-mesh, 4 steps) and 44 min (12 atoms, 108 k-points, 3 steps) on 16 vCPUs (Intel Xeon).", "VASP, r²SCAN single point with band energies (6 atoms, 8×8×8 k-mesh, bands at 68 k-points, spin-polarised): 4.8 min on 16 vCPUs (Intel Xeon).", "Together these used 69 vCPU-hours."]}}], "notes_on_the_results": {"notes": ["By their coarse meshes of k-points, the list's energies can be several meV off.", "Another structure of this formula, one from the Materials Project in space group P-3m1, lies 16 meV per atom below the crystal.", "This is the lowest state found from nine collinear starts. The list's distances and energies, per Fe, are from rougher runs with fewer k-points, on the structure relaxed from parallel spins. With the two compared states relaxed and with the full k-points, the best other state whose large spins aren't parallel lies 68 meV per Fe higher. The list leaves out further states, from +78 up."]}}